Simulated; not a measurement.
{"formula": "CaRu(BO3)2", "space_group": "R-3", "property": "a calculation that gave no result", "of": {"calculation": "magnetocrystalline anisotropy", "settings": {"functional": "r2SCAN", "self-consistent": false}}, "method": {"name": "magnetocrystalline anisotropy, for the crystal as relaxed in r²SCAN", "program": "dft"}, "notes": ["The remaining notes are on the crystal's structure and ground state.", "r²SCAN can choose the wrong magnetic order, or give one to a crystal that really has none."], "caution": "The crystal's structure or ground state is in some doubt; see the notes after the results.", "structure": {"cell": {"a": 4.806, "c": 15.881}, "sites": [["Ca", "3a", 0, 0, 0], ["Ru", "3b", 0, 0, 0.5], ["B", "6c", 0, 0, 0.2369], ["O", "18f", 0.0333, 0.3013, 0.2403]], "relaxed_in": "r²SCAN", "starting_structure": "a calculated one from the Open Quantum Materials Database"}, "ground_state": {"method": "r²SCAN", "program": "dft", "energy_above_hull_meV_per_atom": 69, "magnetic_order": "antiferromagnetic"}, "notes_on_the_results": {"notes": ["The anisotropy is not settled, since second variation couldn't be solved, and self-consistent runs alone aren't made for an order of so low a symmetry. The finest k-mesh has 90 points, with a smearing of 0.05 eV.", "The remaining notes are on the crystal's structure and ground state.", "In its magnetic order, a distortion strains the crystal by up to 1.1% and shifts atoms by up to 0.02 Å, which is averaged out in the structure that is given.", "Without a U, the gap in r²SCAN of a compound with moments on an open d shell can be several times too narrow.", "The ground state leaves out spin–orbit coupling, which is strong on Ru, and can change or remove the moments, and with them the order and any gap."]}, "run_times": {"this_calculation": ["r²SCAN single point with force-theorem magnetic anisotropy, stopped by an error (20 atoms, 90 k-points, spin-polarised): 1.7 min on 16 vCPUs (Intel Xeon).", "r²SCAN single point (20 atoms, 90 k-points, spin-polarised): 42 s on 16 vCPUs (Intel Xeon).", "pymatgen, Ewald sums of magnetic dipoles: 2 s on 4 vCPUs (Intel Xeon).", "Together these used 38 vCPU-minutes."]}}